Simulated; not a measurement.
{"formula": "FeAsS", "space_group": "Pmn2_1", "property": "electric field gradients and quadrupole couplings", "method": {"name": "r²SCAN", "program": "dft", "known_error": "In our tests on 74 crystals, none a known magnet or with a U, 83 quadrupole couplings lay typically 10% from the measured ones, but small ones can be far off, and in four salts with nearly degenerate d orbitals Fe's Mössbauer splittings were mostly 1.6 to 3 times too large."}, "notes": ["The gradients are for atoms at rest. Vzz is the tensor's principal value of largest size. A coupling is the size of eQVzz/h, for the isotope's tabulated quadrupole moment Q (Stone, IAEA, INDC(NDS)-0833, 2021).", "The gradients are those of the magnetic state, whose order, uneven filling of the orbitals or slight distortion can give a site a gradient or an asymmetry that the structure's symmetry forbids. Where it makes a site's atoms differ, the largest is given. An NQR line leaves out the hyperfine field of that order, which would split it.", "The remaining notes are on the crystal's structure and ground state.", "r²SCAN can give a metal moments that are too large, or that the real one lacks, and can choose the wrong order."], "caution": "Some of these results are doubtful; see the notes after them.", "structure": {"cell": {"a": 3.235, "b": 5.696, "c": 4.794}, "sites": [["Fe", "2a", 0, 0.2365, 0], ["As", "2a", 0, 0.6174, 0.1851], ["S", "2a", 0, 0.8789, 0.807]], "relaxed_in": "r²SCAN", "starting_structure": "a calculated one from the Open Quantum Materials Database"}, "values": {"sites": {"Fe": {"Vzz_1e21_V_per_m2": -8.72, "asymmetry": 0.56}, "As": {"Vzz_1e21_V_per_m2": 22.6, "asymmetry": 0.81, "Vzz_axis": "towards a neighbouring S", "isotope": "75As", "quadrupole_coupling_size_MHz": 170, "highest_NQR_line_MHz": 93.7}, "S": {"Vzz_1e21_V_per_m2": 7.26, "asymmetry": 0.11, "isotope": "33S", "quadrupole_coupling_size_MHz": 12.2, "highest_NQR_line_MHz": 6.1}}}, "ground_state": {"method": "r²SCAN", "program": "dft", "energy_above_hull_meV_per_atom": 15, "magnetic_order": "antiferromagnetic"}, "notes_on_the_results": {"notes": ["By Löwdin's projections, As's p orbital along the axis of Vzz holds 0.91 electrons, and the two across it 1.24 each on average. These counts move charge from anions to cations, so they compare only between sites with like neighbours, and to about 0.03 electron. In our tests such counts followed large changes of a gradient, but not always those of about 10%.", "At Fe and S, a coarser mesh of k-points may change the gradient by up to a quarter, or by 0.04 × 10²¹ V/m² where it is small.", "Where the asymmetry is near 1, Vzz's sign and axis say little.", "The remaining notes are on the crystal's structure and ground state.", "Another structure of this formula, a measured one (COD 9016639) in space group P2_1/c, lies 10 meV per atom below the crystal."]}, "run_times": {"this_property": ["r²SCAN single point with electric field gradients, 2 runs (6 atoms, spin-polarised): 98 s (2,016 k-points) and 3.5 min (4,320 k-points) on 16 vCPUs (Intel Xeon).", "r²SCAN single point (6 atoms, 1,008 k-points, spin-polarised): 56 s on 16 vCPUs (Intel Xeon).", "Together these used 98 vCPU-minutes."]}}